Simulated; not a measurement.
{"formula": "CaTi2WO8", "space_group": "C2/m", "property": "band gap under pressure", "method": {"name": "r²SCAN, from cells of slightly less and more volume with the shape and atoms relaxed, at 0 K", "program": "dft", "known_error": "In our tests of r²SCAN on nine mostly stiff crystals without moments, the gap's dE/d ln V was on average 1.0 eV from the measured one and its dE/dP 7 meV per GPa, though a soft crystal's error per GPa can be many times that."}, "notes": ["The slopes leave out spin–orbit coupling, which can change them.", "The remaining notes are on the crystal's structure and ground state.", "The gap in r²SCAN is typically 20 to 30% too narrow, by our tests."], "caution": "Some of these results are doubtful; see the notes after them.", "structure": {"cell": {"a": 7.043, "b": 6.386, "c": 6.456, "beta": 95.4}, "sites": [["Ca", "2a", 0, 0, 0], ["Ti", "4i", 0.4573, 0, 0.7697], ["W", "2c", 0, 0, 0.5], ["O", "4i", 0.2721, 0, 0.5326], ["O", "4i", 0.3259, 0, 0.9931], ["O", "8j", 0, 0.2099, 0.2873]], "relaxed_in": "r²SCAN", "starting_structure": "a calculated one from the Alexandria database"}, "values": {"gap_slope_with_pressure_meV_per_GPa": null, "gap_slope_with_log_volume_eV": null, "least_direct_gap_slope_with_log_volume_eV": null, "hydrostatic_bulk_modulus_GPa": 46.7}, "ground_state": {"method": "r²SCAN", "program": "dft", "energy_above_hull_meV_per_atom": 121, "band_gap_eV": 2.38, "band_gap_with_spin_orbit_eV": 2.36, "magnetic_order": "none"}, "notes_on_the_results": {"notes": ["With 2% less and more volume (steps of 0.02 in ln V), and the shape and atoms relaxed, the pressure changes by +0.83 and −1.04 GPa, which is a bulk modulus of 46.7 GPa. Each 1% of volume changes a by 0.86%, b by −0.24% and c by 0.47%, and the angles too.", "The r²SCAN gap changes by −45 meV when squeezed and by +33 meV when stretched. Those make no single slope. The squeezed side alone gives a dE/d ln V of 2.25 eV and the stretched side 1.66, and neither counts as a result.", "The least direct gap changes by −24 meV when squeezed and by +14 meV when stretched. Those make no single slope. The squeezed side alone gives a dE/d ln V of 1.21 eV and the stretched side 0.70, and neither counts as a result."]}, "run_times": {"this_property": ["r²SCAN relaxation in a fixed cell, 9 runs (12 atoms, 256 k-points): from 8 s (4 steps) to 33 s (6 steps) on 16 vCPUs, summing to 2.7 min.", "r²SCAN single point with band energies, 3 runs (12 atoms, 64 k-points): from 11 s (bands at 79 k-points) to 13 s (bands at 43 k-points) on 4 vCPUs, summing to 36 s.", "Together these used 46 vCPU-minutes."]}}